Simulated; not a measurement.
{"material": "amorphous SiO₂/largely crystalline HfO₂ with an oxide layer of 75% Ag and 25% B", "family": "dipole layers between amorphous silica and largely crystalline hafnia", "design": {"dopant": "B", "codopant": "Ag", "share": 75}, "added_cations_1e14_per_cm2": {"Ag": 5.44, "B": 1.81}, "method": "Learned potentials made this structure. NEP89 quenched the two films, and PET-MAD relaxed them, and then, with every mass set to 25 u, melted the middle of the stack at 5000 K, held it at 3200 K for 4.5 ps, cooled it to 1400 K in 9 ps and then to 100 K, and relaxed it. r²SCAN at 500 eV (PAW, Γ point, dipole correction) then relaxed it for up to 12 steps, towards 0.12 eV/Å. Atoms tagged 0 stayed where the potentials put them, and those tagged 2 moved as one body. The undoped stacks' and crystalline oxides' values were calculated beforehand in the DFT code, with the same PAW files. A threshold shift is the vacuum step of a blank, which is the same stack with a layer of HfO₂, less this stack's.", "check_against_measurements": "This method missed its check: for six elements, differences between mean shifts were 0.32 V off, where 0.25 was allowed and predicting no change gives 0.44. That supports a large change's direction, and not its size. The other quantities are unchecked. No measured shift was compared for Ag. No measured shift was compared for B.", "limits": "There is no silicon channel, gate metal or fixed charge, and the layer was put at the interface by hand. The potentials have no explicit long-range electrostatics. PET-MAD's energies favour large dipoles more than r²SCAN's do, so it probably exaggerates differences between layers. The slab's free faces can set its gap. The melt's height is fixed by an assumed volume for each oxide, which the added thickness mostly repeats.", "note": "This is one small glass. Its step scatters from glass to glass by 0.6 to 1.2 V, depending on the layer, so only the mean of many is a prediction. A state's shares are as the DFT code divides it among the atoms, and another division would give other shares.", "zero_of_the_shifts": "The blank only adds HfO₂ to HfO₂, which should shift nothing, yet its vacuum step lies 0.26 ± 0.05 V from that of the stack with no layer, for an unknown cause. So the zero of these shifts is unsure by about that much, and those from the blank were mostly more negative than the measured ones.", "threshold_shift_of_all_cells_V": {"mean": -0.777, "standard_error": 0.094, "cells": 124, "mean_from_the_stack_with_no_layer": -0.51}, "left_out_of_the_mean_because": "the gap was under 0.2 eV", "r2SCAN": {"vacuum_step_hafnia_less_silica_eV": 1.785, "slab_gap_eV": 0.072, "highest_filled_state_shares": {"O": 0.37, "Si": 0.0, "Hf": 0.04, "Ag": 0.59, "B": 0.0}, "lowest_empty_state_shares": {"O": 0.5, "Si": 0.5, "Hf": 0.0, "Ag": 0.0, "B": 0.0}, "threshold_shift_V": -3.373, "largest_force_left_eV_per_angstrom": 0.734, "dopants": {"Ag": {"effective_coordination_number": 3.02, "oxygen_bond_angstrom": 2.306, "share_of_its_oxygens_on_Si": 0.12, "share_of_its_oxygens_on_Hf": 0.94}, "B": {"effective_coordination_number": 2.97, "oxygen_bond_angstrom": 1.373, "share_of_its_oxygens_on_Si": 0.17, "share_of_its_oxygens_on_Hf": 0.83}}, "Si_O_Si_bridges": 46, "oxygens_on_one_Si": 3, "O_O_bonds": 0}, "structure_from_the_learned_potentials": {"cell_angstrom": [10.5, 10.5, 29.0], "elements": "O Si O O Si O O O O O O O Si Si O O Si Si O O Si O O O O O O Si Si O Si Si O Si Si Si O Si O O O Si Si O O O O O Si Si O O Si Si O O O O O O Si O O O O Si O O O O Si O O O O Hf O O Hf O O O O O O O Hf O O O O O O Hf O O O O Hf O O O Hf Hf O O Hf Hf O O O O O O O O Hf O Hf O Hf Hf O Hf O Hf O Hf O Hf Hf O Hf O O Hf O Hf Hf O O Hf O Hf Ag O O B Ag Ag O Ag O O B Ag O Ag", "tags": "11101010001001110000010010011111101100010101111100010010000101001011001012222211221111222121212211221211112221111112122212222121211121212221121111111111111111", "positions_angstrom": [[1.146, 4.344, 12.215], [2.164, 7.974, 12.157], [10.085, 2.336, 11.306], [10.174, 3.996, 5.432], [6.654, 1.216, 12.222], [6.128, 1.006, 5.91], [4.57, 3.217, 10.356], [4.032, 7.667, 8.534], [0.287, 7.834, 7.748], [8.171, 8.088, 8.098], [5.71, 10.446, 12.481], [9.475, 1.37, 5.824], [5.433, 10.312, 6.805], [3.233, 3.91, 9.69], [9.821, 8.715, 10.102], [10.396, 10.496, 12.074], [9.619, 8.668, 8.498], [2.504, 10.096, 7.066], [2.319, 4.42, 5.811], [2.261, 8.677, 6.264], [0.765, 8.012, 6.204], [7.024, 6.969, 10.206], [1.303, 0.606, 6.693], [10.314, 9.224, 5.593], [8.408, 8.855, 12.386], [5.412, 8.695, 6.487], [7.575, 3.194, 5.734], [2.608, 5.096, 12.155], [4.797, 9.16, 12.048], [5.902, 5.127, 11.61], [6.648, 6.583, 11.751], [9.73, 1.366, 12.562], [10.258, 4.447, 10.029], [4.936, 7.294, 7.23], [5.07, 3.789, 11.842], [0.638, 3.456, 10.92], [6.409, 2.52, 8.037], [6.594, 1.3, 9.098], [6.242, 6.45, 7.677], [1.936, 2.963, 10.039], [8.523, 5.543, 8.656], [9.836, 9.008, 11.731], [10.264, 0.127, 6.477], [7.005, 1.307, 10.561], [3.756, 4.12, 12.753], [3.298, 9.022, 12.729], [8.269, 6.086, 18.553], [5.593, 7.765, 12.234], [9.132, 2.937, 6.141], [0.816, 5.0, 6.065], [6.099, 10.469, 8.288], [2.35, 7.967, 10.541], [6.217, 2.586, 6.412], [9.75, 4.507, 8.53], [2.533, 6.534, 12.843], [9.269, 3.171, 7.745], [0.504, 5.069, 7.663], [4.152, 6.164, 6.353], [0.719, 6.55, 5.5], [4.496, 9.442, 10.454], [3.755, 4.588, 6.584], [2.97, 5.26, 10.562], [2.544, 9.824, 8.658], [3.454, 4.271, 8.147], [0.57, 8.102, 12.379], [7.463, 6.754, 8.67], [5.873, 2.582, 12.541], [8.128, 1.294, 12.771], [3.888, 0.28, 6.664], [4.923, 3.544, 6.085], [3.351, 8.726, 9.543], [9.679, 10.195, 7.94], [5.714, 8.947, 14.907], [2.824, 2.29, 21.548], [0.099, 2.281, 21.742], [4.229, 7.531, 22.038], [2.857, 0.533, 23.498], [8.108, 0.533, 23.499], [1.683, 3.843, 17.185], [10.347, 2.096, 13.832], [0.092, 5.778, 21.747], [8.102, 4.032, 23.513], [9.344, 4.122, 19.936], [5.692, 5.799, 18.588], [0.518, 2.436, 18.327], [4.151, 0.554, 19.843], [9.476, 4.028, 22.038], [2.853, 4.03, 23.508], [0.418, 0.526, 23.557], [7.356, 6.815, 15.628], [2.816, 5.776, 21.55], [1.283, 2.971, 15.438], [8.066, 5.776, 21.552], [6.815, 7.167, 17.446], [8.075, 2.292, 21.552], [0.099, 9.276, 21.739], [8.111, 8.803, 17.311], [6.532, 8.685, 19.156], [1.566, 2.281, 23.13], [8.105, 7.529, 23.503], [9.659, 8.338, 14.989], [5.664, 7.536, 23.568], [3.398, 5.721, 19.26], [8.484, 9.174, 19.272], [1.349, 0.472, 19.992], [10.361, 9.437, 18.137], [4.229, 4.032, 22.037], [6.817, 2.284, 23.135], [5.345, 9.28, 21.746], [8.745, 1.248, 17.173], [9.0, 0.516, 19.909], [7.263, 3.192, 18.719], [4.115, 7.586, 19.914], [4.238, 4.036, 19.985], [1.57, 6.953, 19.329], [0.414, 7.529, 23.562], [2.266, 2.119, 19.564], [5.668, 0.532, 23.56], [9.48, 7.527, 22.035], [5.662, 4.032, 23.566], [4.595, 9.323, 18.907], [4.234, 0.534, 22.034], [2.853, 7.529, 23.505], [6.812, 5.781, 23.138], [5.35, 2.285, 21.745], [7.118, 4.927, 19.633], [5.342, 5.784, 21.751], [1.236, 9.054, 19.514], [2.823, 9.279, 21.549], [7.666, 8.343, 14.307], [10.448, 5.735, 19.217], [4.864, 10.266, 16.825], [1.565, 9.276, 23.13], [9.692, 7.68, 19.96], [8.075, 9.279, 21.55], [9.092, 2.205, 18.855], [0.411, 4.028, 23.564], [9.486, 0.528, 22.032], [6.815, 9.281, 23.132], [8.038, 10.236, 14.961], [1.669, 4.353, 19.378], [1.561, 5.776, 23.134], [3.024, 5.347, 17.292], [9.529, 10.02, 16.23], [9.816, 5.81, 13.227], [4.96, 7.995, 16.995], [3.097, 2.42, 17.765], [0.614, 1.898, 14.966], [2.409, 7.438, 16.714], [6.681, 0.917, 16.582], [7.726, 6.467, 12.91], [10.136, 6.672, 16.025], [0.638, 0.641, 15.518], [0.096, 5.158, 17.323], [5.175, 9.083, 16.123], [2.597, 0.405, 16.586], [2.679, 9.185, 18.176], [5.235, 2.574, 18.261]]}, "structure_after_r2SCAN": {"cell_angstrom": [10.5, 10.5, 29.0], "elements": "O Si O O Si O O O O O O O Si Si O O Si Si O O Si O O O O O O Si Si O Si Si O Si Si Si O Si O O O Si Si O O O O O Si Si O O Si Si O O O O O O Si O O O O Si O O O O Si O O O O Hf O O Hf O O O O O O O Hf O O O O O O Hf O O O O Hf O O O Hf Hf O O Hf Hf O O O O O O O O Hf O Hf O Hf Hf O Hf O Hf O Hf O Hf Hf O Hf O O Hf O Hf Hf O O Hf O Hf Ag O O B Ag Ag O Ag O O B Ag O Ag", "tags": "11101010001001110000010010011111101100010101111100010010000101001011001012222211221111222121212211221211112221111112122212222121211121212221121111111111111111", "positions_angstrom": [[1.186, 4.488, 12.214], [2.282, 8.069, 12.202], [10.115, 2.545, 11.756], [10.174, 3.996, 5.432], [6.743, 1.205, 12.234], [6.128, 1.006, 5.91], [4.508, 3.14, 10.334], [4.032, 7.667, 8.534], [0.287, 7.834, 7.748], [8.171, 8.088, 8.098], [5.843, 10.398, 12.46], [9.475, 1.37, 5.824], [5.433, 10.312, 6.805], [3.199, 3.908, 9.702], [9.894, 8.578, 10.063], [10.15, 10.582, 11.687], [9.619, 8.668, 8.498], [2.504, 10.096, 7.066], [2.319, 4.42, 5.811], [2.261, 8.677, 6.264], [0.765, 8.012, 6.204], [7.014, 6.984, 10.174], [1.303, 0.606, 6.693], [10.314, 9.224, 5.593], [8.561, 8.575, 12.357], [5.412, 8.695, 6.487], [7.575, 3.194, 5.734], [2.664, 5.175, 12.145], [4.904, 9.155, 11.991], [5.87, 5.07, 11.428], [6.615, 6.513, 11.687], [9.776, 1.261, 12.708], [10.189, 4.341, 10.034], [4.936, 7.294, 7.23], [5.061, 3.749, 11.789], [0.625, 3.516, 11.029], [6.409, 2.52, 8.037], [6.594, 1.3, 9.098], [6.242, 6.45, 7.677], [1.883, 3.0, 10.085], [8.523, 5.543, 8.656], [9.913, 8.965, 11.665], [10.264, 0.127, 6.477], [7.102, 1.268, 10.547], [3.786, 4.15, 12.72], [3.44, 9.105, 12.726], [9.102, 5.215, 18.38], [5.561, 7.702, 12.109], [9.132, 2.937, 6.141], [0.816, 5.0, 6.065], [6.099, 10.469, 8.288], [2.451, 7.994, 10.578], [6.217, 2.586, 6.412], [9.75, 4.507, 8.53], [2.649, 6.61, 12.828], [9.269, 3.171, 7.745], [0.504, 5.069, 7.663], [4.152, 6.164, 6.353], [0.719, 6.55, 5.5], [4.567, 9.501, 10.402], [3.755, 4.588, 6.584], [3.006, 5.285, 10.536], [2.544, 9.824, 8.658], [3.454, 4.271, 8.147], [0.74, 8.365, 12.404], [7.463, 6.754, 8.67], [5.895, 2.552, 12.472], [8.152, 1.316, 12.952], [3.888, 0.28, 6.664], [4.923, 3.544, 6.085], [3.396, 8.752, 9.551], [9.679, 10.195, 7.94], [6.406, 8.323, 14.91], [3.65, 1.368, 21.428], [0.924, 1.36, 21.623], [5.054, 6.609, 21.918], [3.682, -0.389, 23.379], [8.934, -0.388, 23.379], [2.478, 2.961, 17.053], [10.588, 1.414, 14.062], [0.918, 4.856, 21.627], [8.928, 3.11, 23.394], [10.168, 3.245, 19.812], [6.53, 4.884, 18.452], [1.333, 1.581, 18.198], [4.968, -0.309, 19.75], [10.301, 3.106, 21.918], [3.678, 3.108, 23.388], [1.244, -0.395, 23.438], [8.109, 5.994, 15.433], [3.642, 4.854, 21.431], [1.946, 2.143, 15.285], [8.892, 4.854, 21.433], [7.618, 6.269, 17.304], [8.901, 1.37, 21.432], [0.925, 8.354, 21.619], [8.879, 7.936, 17.14], [7.369, 7.749, 19.045], [2.392, 1.359, 23.01], [8.931, 6.607, 23.384], [10.308, 7.544, 14.842], [6.49, 6.614, 23.448], [4.23, 4.804, 19.152], [9.303, 8.259, 19.141], [2.168, -0.398, 19.837], [11.184, 8.5, 17.986], [5.054, 3.11, 21.918], [7.643, 1.362, 23.015], [6.171, 8.359, 21.626], [9.583, 0.334, 17.154], [9.862, -0.42, 19.802], [8.121, 2.316, 18.578], [4.958, 6.653, 19.806], [5.012, 3.087, 19.86], [2.412, 6.073, 19.21], [1.24, 6.608, 23.443], [3.127, 1.24, 19.442], [6.494, -0.39, 23.44], [10.306, 6.605, 21.915], [6.487, 3.11, 23.447], [5.437, 8.431, 18.889], [5.06, -0.388, 21.914], [3.679, 6.607, 23.385], [7.638, 4.86, 23.018], [6.175, 1.363, 21.625], [7.991, 4.047, 19.493], [6.168, 4.862, 21.632], [2.058, 8.173, 19.413], [3.649, 8.358, 21.43], [8.272, 7.787, 14.285], [11.306, 4.854, 19.103], [5.712, 9.481, 16.94], [2.391, 8.355, 23.01], [10.506, 6.767, 19.837], [8.901, 8.358, 21.431], [9.936, 1.306, 18.806], [1.237, 3.106, 23.444], [10.311, -0.393, 21.913], [7.641, 8.359, 23.012], [8.84, 9.612, 14.878], [2.484, 3.466, 19.24], [2.387, 4.854, 23.014], [3.858, 4.438, 17.185], [10.321, 9.205, 16.142], [9.482, 4.962, 13.821], [5.78, 7.183, 16.931], [3.906, 1.537, 17.608], [1.175, 1.115, 14.892], [3.315, 6.559, 16.644], [7.449, 0.302, 16.277], [7.712, 6.241, 12.784], [11.007, 5.979, 15.984], [1.377, -0.194, 15.265], [0.977, 4.375, 17.185], [5.951, 8.358, 16.179], [3.279, -0.488, 16.522], [3.526, 8.312, 18.109], [6.07, 1.695, 18.158]]}, "run_times": ["melt and quench of 2 cells with the learned potential PET-MAD, 64 runs (158 atoms): 3,214 to 6,331 s each on 4 vCPUs (AMD EPYC, Intel Xeon).", "r²SCAN relaxation, 126 runs (158 atoms): 135 to 856 s each on 16 vCPUs (AMD EPYC, Intel Xeon).", "HSE06 single point, 4 runs (158 atoms): 378 to 540 s each on 16 vCPUs (AMD EPYC)."]}